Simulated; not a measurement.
{"formula": "CuInTe2", "space_group": "I-42d", "property": "the elastic constants, and the bulk, shear and Young's moduli, in a hybrid", "method": {"name": "small strains in a hybrid, starting from the crystal as relaxed in r²SCANh", "program": "dft", "run_in": "r²SCANh", "as_run": ["The DFT code strained the relaxed crystal in r²SCANh. Its stresses are corrected for a coarse k-mesh by runs of r²SCAN."], "in_general": "The crystal is strained slightly along each independent direction, in the hybrid that relaxed it and its own magnetic order. Each cell's atoms are relaxed on a coarse k-mesh, and r²SCAN's change of stress on a fine one corrects for that, except in a magnetic or correlated insulator, or where a strain nearly closes r²SCAN's gap. The moduli are Hill's means at 0 K. The DFT code relaxes the crystal and each strained cell's atoms, and gives the stresses. Our own scripts combine them and fit the constants."}, "notes": ["The DFT code strained the relaxed crystal in r²SCANh. Its stresses are corrected for a coarse k-mesh by runs of r²SCAN."], "structure": {"cell": {"a": 6.224, "c": 12.475}, "sites": [["Cu", "4a", 0, 0, 0], ["In", "4b", 0, 0, 0.5], ["Te", "8d", 0.2193, 0.25, 0.125]], "relaxed_in": "r²SCANh", "starting_structure": "a measured one from the Crystallography Open Database"}, "values": {"bulk_modulus_in_GPa": 50, "shear_modulus_in_GPa": 22, "Young's_modulus_in_GPa": 59}, "notes_on_the_results": {"notes": ["Elastic constants in GPa (atoms relaxed under strains of about 1%, x along a and y in the plane of a and b): C₁₁ = 68.3, C₁₂ = 40.6, C₁₃ = 40.1, C₃₃ = 68.1, C₄₄ = 30.7, C₆₆ = 31.0.", "A polycrystal, by Hill's mean: bulk modulus 49.6 GPa, shear modulus 22.4 GPa, Young's modulus 58.5 GPa, Poisson's ratio 0.30.", "Held at the hybrid's lattice and not its own, and with its atoms relaxed, r²SCAN gives a bulk modulus of 50.0 GPa and a shear modulus of 21.9 GPa."]}, "run_times": {"this_calculation": ["r²SCAN relaxation in a fixed cell for the elastic constants, 5 runs (8 atoms, 11×11×11 k-mesh): from 98 s (4 steps) to 6.2 min (5 steps) on 16 vCPUs (AMD EPYC), summing to 23 min.", "r²SCANh relaxation in a fixed cell for the elastic constants, 4 runs (8 atoms, 32 k-points, 3 steps): 2.1 to 6.8 min each on 16 vCPUs (AMD EPYC), summing to 18 min.", "r²SCAN single point for the elastic constants, 4 runs (8 atoms, 32 k-points): 6 to 9 s each on 4 vCPUs (AMD EPYC), summing to 28 s.", "r²SCAN single point for the elastic constants, 4 runs (8 atoms, 11×11×11 k-mesh): 24 to 41 s each on 16 vCPUs (AMD EPYC), summing to 2.0 min.", "Together these used 12 vCPU-hours."]}}